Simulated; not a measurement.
{"formula": "Sc2Au6In", "space_group": "C2/m", "property": "electric field gradients and quadrupole couplings", "method": {"name": "r²SCAN", "program": "dft", "known_error": "These runs use's own PAW data, which differ from the ground state's."}, "notes": ["The gradients are for atoms at rest. Vzz is the tensor's principal value of largest size. A coupling is the size of eQVzz/h, for the isotope's tabulated quadrupole moment Q (Stone, IAEA, INDC(NDS)-0833, 2021). A site's number counts its element's sites in the structure's order.", "Spin–orbit coupling is left out, which can move the gradients at and beside Au and In. In our tests it moved some heavy elements' by next to nothing, and Bi's in Bi₂Se₃ by over half."], "caution": "Some of these results are doubtful; see the notes after them.", "values": {"sites": {"Sc": {"Vzz_1e21_V_per_m2": -1.52, "asymmetry": 0.39, "isotope": "45Sc", "quadrupole_coupling_size_MHz": 8.07, "highest_NQR_line_MHz": 1.7}, "Au1": {"Vzz_1e21_V_per_m2": 11.0, "asymmetry": 0.88, "Vzz_axis": "along b", "isotope": "197Au", "quadrupole_coupling_size_MHz": 146, "highest_NQR_line_MHz": 81.8}, "Au2": {"Vzz_1e21_V_per_m2": -13.9, "asymmetry": 0.23, "Vzz_axis": "at 17° to its shortest bond (to Au)", "isotope": "197Au", "quadrupole_coupling_size_MHz": 184, "highest_NQR_line_MHz": 92.6}, "In": {"Vzz_1e21_V_per_m2": 2.19, "asymmetry": 0.19, "isotope": "115In", "quadrupole_coupling_size_MHz": 40.9, "highest_NQR_line_MHz": 6.8}}}, "structure": {"cell": {"a": 5.016, "b": 15.194, "c": 5.029, "beta": 119.25}, "sites": [["Sc", "4g", 0, 0.1643, 0], ["Au", "4i", 0.3323, 0, 0.1721], ["Au", "8j", 0.1619, 0.3293, 0.3246], ["In", "2c", 0, 0, 0.5]], "relaxed_in": "r²SCAN", "starting_structure": "a calculated one from the Alexandria database"}, "ground_state": {"method": "r²SCAN", "program": "dft", "energy_above_hull_meV_per_atom": 48, "magnetic_order": "none"}, "notes_on_the_results": {"notes": ["By Löwdin's projections in the DFT code, Au1's d orbitals hold 9.69 electrons, and dxy + dx²−y² − (dxz + dyz)/2 − dz² is −0.01, with z along the axis of Vzz; Au2's d orbitals hold 9.66 electrons, and dxy + dx²−y² − (dxz + dyz)/2 − dz² is +0.01, with z along the axis of Vzz. These counts move charge from anions to cations, so they compare only between sites with like neighbours, and to about 0.03 electron. A positive imbalance makes Vzz more positive, but uneven p orbitals, which aren't counted, often outweigh it.", "The gradient at Au1 and Au2 is less sure than the known error says. Those of linear gold(I) were 11 to 38% too small, and those of square-planar gold(III) up to 1.9 mm/s off, most of all where the measured one is near zero.", "At Sc and In, a coarser mesh of k-points may change the gradient by up to a quarter, or by 0.04 × 10²¹ V/m² where it is small.", "Where the asymmetry is near 1, Vzz's sign and axis say little."]}, "run_times": {"this_property": ["r²SCAN single point with electric field gradients (9 atoms, 2,808 k-points): 49 s on 16 vCPUs (Intel Xeon).", "r²SCAN single point with electric field gradients on a coarser k-mesh as a check (9 atoms, 1,404 k-points): 30 s on 16 vCPUs (Intel Xeon).", "r²SCAN single point (9 atoms, 600 k-points): 17 s on 16 vCPUs (AMD EPYC).", "Together these used 26 vCPU-minutes."]}}